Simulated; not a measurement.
{"formula": "CuInZrS3", "space_group": "Cmcm", "property": "refractive index and optical absorption", "method": {"name": "r²SCAN by independent particles, moved to HSE06's gap, without excitons, local fields, phonons or spin–orbit coupling", "program": "dft", "known_error": "In our tests on 54 crystals with direct gaps over 1.2 eV, it missed the refractive index measured below the gap by 3% on average, while Abbe numbers were about a quarter too high, and absorption near the edge was often only half the measured."}, "notes": ["The onsets share the error of HSE06's gap. In our tests on nine compounds of Cu with an early transition metal, HSE06 was usually too wide, by 0.3 eV on average, and in two such oxides of Ag it was within 0.25.", "The remaining notes are on the crystal's structure and ground state.", "r²SCAN puts Cu's and Ag's filled d levels too high, so such a compound's gap is typically 0.6 to 1.1 eV too narrow, and can close."], "caution": "Some of these results are doubtful; see the notes after them.", "structure": {"cell": {"a": 3.707, "b": 13.98, "c": 9.779}, "sites": [["Cu", "4c", 0, 0.4616, 0.25], ["In", "4c", 0, 0.74, 0.25], ["Zr", "4a", 0, 0, 0], ["S", "4c", 0, 0.0631, 0.25], ["S", "8f", 0, 0.3756, 0.0522]], "relaxed_in": "r²SCAN", "starting_structure": "a calculated one from the Alexandria database"}, "values": {"refractive_index_at_long_wavelengths": 3.22, "electronic_permittivity": 10.4, "refractive_index_at_589_nm": 3.67, "refractive_index_at_589_nm_by_polarisation": {"along a": 3.78, "along b": 3.28, "along c": 3.93}, "birefringence_at_long_wavelengths": 0.155, "birefringence_at_589_nm": 0.652, "abbe_number": null, "onset_of_direct_absorption_at_1_per_μm_eV": 1.33, "onset_above_band_gap_eV": 0.19, "onset_of_direct_absorption_at_10_per_μm_eV": 2.32, "direct_absorption_at_589_nm_per_μm": 6.9, "efficiency_of_an_ideal_solar_cell_0.5_μm_thick_by_direct_absorption_percent": 28.5}, "ground_state": {"method": "r²SCAN", "program": "dft", "energy_above_hull_meV_per_atom": 25, "magnetic_order": "none"}, "notes_on_the_results": {"notes": ["Every transition is moved up by 0.46 eV, which makes the least direct gap 1.15 eV, as in HSE06. That is also its band gap, to within 0.02 eV.", "The transition across r²SCAN's least direct gap, at Γ, is weak: its Kane energy 2|p|²/m is 0.43 eV, as a mean over polarisations (0.00 along a, 0.00 along b and 1.3 along c). The first transition at that point whose mean Kane energy is 1 eV or more lies 1.19 eV higher.", "Some polarisation reaches 1 per μm at 1.19 eV, and at 1.57 eV all of them do, a spread of 0.38 eV. By axis, it is first reached at 1.57 eV along a, 1.36 eV along b and 1.19 eV along c.", "Up to 8 eV, the mean ε₂, smoothed, has peaks of 3.2 at 1.8 eV, 16 at 3.1 eV and 9.4 at 4.6 eV.", "Light of 589 nm lies above the direct gap, so the index there is the real part of a complex one, which we haven't tested and which can change fast with the wavelength. The mean index rises by 0.7998 from 656 to 486 nm, for an Abbe number of 3.3, which doesn't count, since the crystal absorbs at or near those wavelengths.", "Sunlight (AM1.5G) offers 43.0 mA/cm² above the band gap of 1.14 eV, of which a film 500 nm thick on a mirror, with no reflection at its front, absorbs 36.7. With only the radiative loss of a perfect absorber with that gap, a film's efficiency would be 28.5%."]}, "run_times": {"this_property": ["HSE06 single point with band energies (12 atoms, 81 k-points, bands at 7 k-points): 31 s on 16 vCPUs (AMD EPYC).", "HSE06 single point (12 atoms, 81 k-points): 1.9 min on 16 vCPUs (AMD EPYC).", "r²SCAN single point with independent-particle optics, 2 runs (12 atoms, 144 k-points): 26 s (1 k-point for the optics, 28 empty bands) and 8.6 min (59 empty bands) on 4 vCPUs (AMD EPYC).", "Together these used 74 vCPU-minutes."]}}